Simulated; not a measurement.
{"formula": "LaAl4Am3O12", "space_group": "C2", "property": "refractive index and optical absorption", "method": {"name": "r²SCAN by independent particles, moved to HSE06's gap, without excitons, local fields, phonons or spin–orbit coupling", "program": "dft", "known_error": "In our test on PbTe, whose gap spin–orbit coupling nearly closes, this method falsely made it a solar cell of 28% efficiency."}, "notes": ["Spin–orbit coupling, which is left out, splits a partly filled f shell, and may change the gap and this spectrum markedly.", "The onsets share the error of HSE06's gap. We have no test on such magnets, and in our tests on four magnetic dioxides of actinides HSE06 missed the measured gap by 0.3 eV on average.", "Coordinates of k are in the reciprocal axes of the conventional cell.", "The remaining notes are on the crystal's structure and ground state.", "Nearly all the compounds of Am from which the hull is built are copies of like elements' compounds, so a missing competing phase is likelier than usual.", "A partly filled 5f shell has several states in r²SCAN, and a calculation can end in one that is up to 0.1 eV per atom above the lowest, with another gap and another ranking of the magnetic orders. An order of the 5f electrons can distort a crystal far more here than it really does: in our tests it strained a cubic one by 3.5%. In our tests against measurement, r²SCAN bound trivalent americium too weakly, by about 0.8 eV for each Am atom, and tetravalent by 0.4. So it can make americium divalent where it really isn't.", "The ground state's moments on americium are the spins alone, without the orbital moments that spin–orbit coupling brings. In trivalent americium, the usual kind, the orbital moment cancels the spin, so americium may really have no moment.", "r²SCAN puts the filled 5f levels of americium too high and the empty ones too low, so the real gap may be much wider than r²SCAN's, as it was by 1.5 to 2 eV in our tests of three dioxides.", "r²SCAN can choose the wrong magnetic order, or give one to a crystal that really has none."], "caution": "Some of these results are doubtful; see the notes after them.", "structure": {"cell": {"a": 9.163, "b": 5.372, "c": 9.154, "beta": 108.86}, "sites": [["La", "2a", 0, 0, 0], ["Al", "4c", 0.1243, 0.9987, 0.3757], ["Al", "4c", 0.1259, 0.4991, 0.8744], ["Am", "2b", 0, 0.5013, 0.5], ["Am", "4c", 0.2498, 0.4947, 0.2518], ["O", "2a", 0, 0.5486, 0], ["O", "2b", 0, 0.0565, 0.5], ["O", "4c", 0.0146, 0.2536, 0.2395], ["O", "4c", 0.0173, 0.7497, 0.7337], ["O", "4c", 0.2331, 0.7459, 0.5143], ["O", "4c", 0.2382, 0.2538, 0.016], ["O", "4c", 0.2475, 0.9414, 0.2495]], "relaxed_in": "r²SCAN", "starting_structure": "a guess, made by putting other elements into another crystal's structure, with its cell estimated from like compounds, by learned potentials and a fit to DFT's volumes"}, "values": {"refractive_index_at_long_wavelengths": 2.1, "electronic_permittivity": 4.41, "refractive_index_at_589_nm": 2.2, "refractive_index_at_589_nm_by_polarisation": {"at 45° from c": 2.13, "along b": 2.15, "at 26° from a": 2.31}, "birefringence_at_long_wavelengths": 0.104, "birefringence_at_589_nm": 0.174, "abbe_number": 9.6, "onset_of_direct_absorption_at_1_per_μm_eV": 2.98, "onset_above_band_gap_eV": 0.28, "onset_of_direct_absorption_at_10_per_μm_eV": 3.07, "direct_absorption_at_589_nm_per_μm": 0, "efficiency_of_an_ideal_solar_cell_0.5_μm_thick_by_direct_absorption_percent": 4.3}, "ground_state": {"method": "r²SCAN", "program": "dft", "energy_above_hull_meV_per_atom": 15, "magnetic_order": "ferrimagnetic", "kind_of_order_is_decided_in_this_method": false}, "notes_on_the_results": {"notes": ["Spin–orbit coupling takes much of r²SCAN's gap, so this spectrum, which lacks it, may be far from the real one.", "Every transition is moved up by 2.58 eV, which makes the least direct gap 2.91 eV, as in HSE06. The band gap in HSE06 is 2.70 eV, and without phonons nothing is absorbed between the two. The calculated cell is nearly 2 copies of a smaller one, whose bands it folds together, so the least direct gap here may be an indirect gap of that smaller cell.", "The transition across r²SCAN's least direct gap, at a point near k = (0.73, 0, 0) in this cell's folded zone, is forbidden or nearly so: its Kane energy 2|p|²/m is under 0.01 eV. No transition at that point up to 3.0 eV higher has a mean Kane energy of 1 eV.", "Some polarisation reaches 1 per μm at 2.97 eV, and at 3.06 eV all of them do, a spread of 0.09 eV. The first polarisation lies at 35° from c and the last along b, 90° apart.", "Up to 10 eV, the mean ε₂, smoothed by 0.1 eV, has peaks of 5.5 at 3.3 eV, 0.25 at 4.2 eV, 1.2 at 6.7 eV and 3.9 at 9.2 eV.", "Sunlight (AM1.5G) offers 4.0 mA/cm² above the band gap of 2.70 eV, of which a film 500 nm thick on a mirror, with no reflection at its front, absorbs 2.0 by direct transitions. With only the radiative loss of a perfect absorber with that gap, a film's efficiency would be 4.3%. That is as uncertain as the absorption near the edge.", "The shift exceeds the gap that it corrects, so the strength of the absorption near the edge is uncertain. Where that absorption is strong, the index is uncertain too, even at long wavelengths. In a magnet one shift for all transitions is crude, and those within an ion's own shell, which colour many such crystals, are missing. With Am, spin–orbit coupling could lower the edge by anything from almost nothing to about 1.2 eV, and no value from this spectrum is corrected for that. If p, d or f levels of Am form a band edge, spin–orbit coupling mixes them, which can brighten a weak or forbidden transition, though not one that parity forbids, and can shrink the spread between polarisations. r²SCAN misplaces the f levels of La and Am, so the transitions from or to them are unreliable.", "The remaining notes are on the crystal's structure and ground state.", "The crystal's relaxation began in space group R32 with 20 atoms in the primitive cell, and didn't keep that symmetry.", "The magnetic order is undecided, since the lowest states are too close to rank with confidence."]}, "run_times": {"this_property": ["HSE06 single point with band energies, 2 runs (20 atoms, 32 k-points, bands at 3 k-points, spin-polarised): 2.0 to 4.2 min each on 16 vCPUs (AMD EPYC).", "PBEsol+U single point, 2 runs (20 atoms, 15 k-points, spin-polarised): 22 to 39 s each on 4 vCPUs (Intel Xeon).", "PBEsol+U search for the lowest filling of the orbitals (20 atoms, 15 k-points, spin-polarised, light settings): 1.8 min on 4 vCPUs (Intel Xeon).", "r²SCAN single point with independent-particle optics, 2 runs (20 atoms, 196 k-points, spin-polarised): 2.0 min (1 k-point for the optics, 71 empty bands) and 19 min (99 empty bands, k·p interpolation between the k-points) on 16 vCPUs (Intel Xeon).", "Together these used 7.4 vCPU-hours."]}}